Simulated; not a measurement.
{"formula": "Ca2Pb", "space_group": "Pnma", "property": "point defect", "of": {"defect": "Ca vacancy", "site": ["Ca", "4c", 0.1575, 0.25, 0.5717]}, "method": {"name": "HSE06 supercell at one k-point, with the atoms held where r²SCAN left them after a search in PBEsol, and corrected for its size", "program": "VASP 6.6.1, with our DFT code for the band gap and the permittivities, and pydefect 0.10.1 for the correction"}, "notes": ["The remaining notes are on the crystal's structure and ground state.", "The ground state's two gaps alone don't show whether spin–orbit coupling has inverted the bands.", "Without spin–orbit coupling, the gap in r²SCAN of a compound of Pb, Bi or Po can be far wider than the real one, as it is in PbTe and Bi₂Te₃.", "With spin–orbit coupling a gap in r²SCAN is usually too narrow, unless the bands are inverted, so it needn't be nearer the real one than the gap without."], "caution": "Some of these results are doubtful; see the notes after them.", "values": {"host_band_gap_eV": 0.36, "stable_charges": null, "transition_levels": [{"charges": "0/-1", "above_valence_band_eV": null, "below_conduction_band_eV": null}, {"charges": "-1/-2", "above_valence_band_eV": null, "below_conduction_band_eV": null}]}, "structure": {"cell": {"a": 7.991, "b": 5.111, "c": 9.581}, "sites": [["Ca", "4c", 0.021, 0.25, 0.184], ["Ca", "4c", 0.1575, 0.25, 0.5717], ["Pb", "4c", 0.2507, 0.25, 0.8928]], "relaxed_in": "r²SCAN", "starting_structure": "a calculated one from the Materials Project"}, "ground_state": {"method": "r²SCAN", "program": "our DFT code", "energy_above_hull_meV_per_atom": 0, "magnetic_order": "none"}, "notes_on_the_results": {"notes": ["Charges from +2 to −2 were calculated, in a supercell of 48 atoms whose images lie 12.5 Å apart. There, at one mean-value k-point, away from Γ, VASP relaxed ten defect structures with PBEsol, and then, with r²SCAN, the best at each charge that the defect held. A relaxation stops, often at its first step in the second functional, once it is predicted to gain under 4 meV more in the first or 8 meV in the second, and that gain is counted. One that runs out of steps may have up to 50 meV left. The size correction (after Kumagai and Oba) uses a static permittivity of 23 to 28 by axis, from our DFT code's perturbation theory with r²SCAN. That functional gives this crystal a direct gap of only 0.31 eV, so the permittivity is a rough one, from a coarse k-mesh that avoids the points of high symmetry. Of two sites it is on the one that is lowest at a charge of 0, by 0.02 eV in PBEsol. Its other charges were started only there, and on another site its levels may differ.", "VASP then ran HSE06 on one of the defect's structures and on the perfect cell, with the atoms held. Those are the states that were stable in r²SCAN or might become so, and the hybrid hasn't tested any other charge. The valence-band top is the perfect cell's highest level, moved by r²SCAN's step from its k-point to the true top, and the gap of 0.4 eV is HSE06's by our DFT code. These values leave out spin–orbit coupling, which narrows the ground state's gap by 0.12 eV.", "As the Fermi level rises through the gap, the defect's charge seems to go from 0 to −1, then −2. (0/−1) isn't settled: at a charge of 0, a further hole may well be held like the one before it, but this method can't show by how much. (−1/−2) isn't settled: at a charge of −1, its hole might trap itself in so polar a crystal, and no distortion that would trap it was calculated. It isn't known whether the defect can turn positive.", "Counting from the valence-band top, the study from r²SCAN's energies, in the same gap, has (0/−1) not settled; (−1/−2) not settled. Not all of that study's levels are settled.", "At a charge of −2, its 4 nearest Pb (at first 3.16 to 3.27 Å away) move about 0.05 Å outwards, and its 7 nearest Ca (at first 3.75 to 3.84 Å away) move about 0.2 Å inwards."], "on_the_method": {"known_error": "This sort of defect wasn't checked systematically, but donors' levels deeper than 0.1 eV were 0.3 eV from measured ones on average, and anion vacancies' 0.5 eV."}}, "run_times": {"this_property": ["Our DFT code, r²SCAN single point (12 atoms, 24 k-points): 11 s on 4 vCPUs (AMD EPYC).", "Our DFT code, HSE06 single point with band energies (12 atoms, 54 k-points, bands at 3 k-points): 3.8 min on 16 vCPUs (AMD EPYC).", "Our DFT code, r²SCAN single point with band energies (12 atoms, 54 k-points, bands at 4 k-points): 16 s on 4 vCPUs (AMD EPYC).", "Our DFT code, r²SCAN DFPT permittivity and Born charges with their ground state (12 atoms, 45 k-points): 4.2 min on 16 vCPUs (AMD EPYC).", "Our DFT code, r²SCAN DFPT Γ-point phonons with their ground state (12 atoms, 45 k-points): 14 min on 16 vCPUs (AMD EPYC).", "pydefect, finite-size charge corrections, 9 runs: 2 to 3 s each on 4 vCPUs (AMD EPYC), summing to 21 s.", "Its runs, timed or not, include those on the perfect crystal, and the semilocal search for the defect's structures."]}}